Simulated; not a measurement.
{"step": "Ru(Me-amd)2(CO)2* → Ru(Me-amd)2(CO)* + CO*", "covered_by": "CO*, 9 in the cell, or 5.7 a nm²", "abbreviations": {"Me-amd": "N,N'-dimethylacetamidinate, C4H9N2"}, "face": "Ru(0001)", "about": "Part of a network of reactions for the thermal atomic layer deposition of Ru on itself. The slab was cut from the crystal at rev-vdW-DF2's lattice (a = 2.711, c = 4.276 Å), and is 6.4 Å thick, with its lowest 50% of atoms held. In rev-vdW-DF2's tests of this slab with Cl, CO and an adatom, a finer k-mesh than the energies' moved an energy of adsorption by up to 0.01 eV (0.5%), a wider cell (where the site was the same) by 0.01 eV (0.6%), and more held layers by 0.07 eV (3.3%), where the percentages are of those energies' mean size.", "method": "Plane-wave PAW DFT in our DFT code. rev-vdW-DF2 made the structures and vibrations, from starts that learned potentials proposed, and r²SCAN+rVV10, optB88-vdW and RPBE are single points on those structures. optB88-vdW is close kin to rev-vdW-DF2, so their agreement shows little. RPBE has no dispersion, so it binds large fragments too weakly, to the slab and to each other. A star marks what is adsorbed. Energies are electronic, with no zero-point energy unless they say so. PET-MAD ran with D3 dispersion. The slab is Ru100, with its lowest 50 atoms held, in a cell of 1.59 nm² by 25 Å, with a dipole correction. Its k-mesh is 2×2 shifted for structures and 3×3 shifted for energies, which are extrapolated from a Gaussian smearing of 0.2 eV. Each energy had a search for lower electronic states. rev-vdW-DF2's also tested for a magnet, and the other methods have spin only where it found one. In a bond or a structure the slab's atoms are marked (s) and the layer's (l), and z is from the slab's highest atom under the layer alone. Atoms count as bonded within 1.22 times the sum of their covalent radii plus 0.1 Å, and hollows of different stacking aren't told apart. Wavenumbers are with the slab held still, so by the reduced mass the stretch of a bond to one of its atoms is too low, by up to about half where that atom is much the lighter. The layer is held still too, so the stretch of a heavy atom's bond to one of its light atoms can be several times too low. The layer's copies are spectators, and whatever the equation names is added to them. Every structure has that same count, which stay whole on the slab but are arranged anew, and its energy is taken against the layer alone, as its own search arranged it, which needn't be the lowest way. What is added can squeeze the spectators into the rest of a small cell, which can cost more than on a wide face at this coverage. Only a metal atom that is added, bare or in a complex, may bond to spectators, and not if one of its ligands is their like. Any other bond to one counts as another species, and so as another step. Whether such a layer would form, or last at a process's temperature, isn't tested here. Each reactant and product is at its lowest found, in a cell of its own with the whole layer. But Ru(Me-amd)2(CO)2* was sought by landing the free molecule, so a lower form may lie behind a barrier. A path may pass through such a form, and the values still count from the given one.", "the_layer_alone_in_rev-vdW-DF2": {"copies_by_their_bonds": {"C to 1 Ru": 8, "C to 3 Ru": 1}}, "search": "The learned potential PET-MAD began 18 scans and 40 guesses with the bonds half made, tried tops in 96 further arrangements of the spectators, and refined the lowest. A further search put DFT's top on the clean face among the spectators. Another search began from a low pose of Ru(Me-amd)2(CO)2* that DFT had relaxed. DFT tried only the lowest few paths, and a lower one may exist. Moves between sites, of the spectators too, are taken to be faster than the step.", "known_errors": ["Against 15 barriers of small molecules on Ru, Rh, Ir and NiAl, derived from measurements (three are those of functionals that match molecular beams, one of them RPBE), the mean absolute error was 0.41 eV (46% of the mean size) in rev-vdW-DF2, 0.50 (55%) in r²SCAN+rVV10, 0.35 (39%) in optB88-vdW and 0.16 (18%) in RPBE. On average rev-vdW-DF2 put the 7 from the gas 0.56 eV (77%) too low, the 5 splittings on the surface 0.29 eV (31%) too low and the 3 recombinations 0.28 eV (22%) too high. In rev-vdW-DF2, 29 differences between them of over 0.2 eV (0.87 on average) were 58% off, and 86% had the right sign. So rev-vdW-DF2 missed our pass mark (0.2 eV and 25%, with differences under 50% off and 85% right in sign). RPBE met it. Trends between faces are barely tested. No measured case had a halogen, a precursor or a large ligand, or was on Mo or a silicide.", "In all 26 whole reactions that were checked against tabulated enthalpies (of metal halides, carbonyls and RuO₄), all four methods put the way from the gaseous precursor to the film too far uphill, by a mean 1.6 to 1.9 eV a molecule (47% to 57% of the mean size). Their spread doesn't show this error, and how it's shared among the steps is unknown.", "That check is of clean faces. Among spectators only two values were checked, water's binding among O on Ru and CO's barrier to burning among O on Rh (with 0.44 of a layer, against the measured 0.5), and the mean absolute error was 0.18 eV (20% of the mean size) in rev-vdW-DF2, 0.33 (37%) in r²SCAN+rVV10, 0.18 (21%) in optB88-vdW and 0.27 (30%) in RPBE. These are too few for a pass.", "A lower arrangement may exist. A fragment that is no step's reactant has seldom had such a start.", "Of 161 random states and tops on covered faces, a search twice as long from another seed found one lower by over 0.1 eV for 29 (18%), by 1.12 eV at most, and only a higher one for 25. It found one for 1 of the 2 that had none.", "In 14 random cases with no spin in the narrower cells, VASP's r²SCAN+rVV10 gave the saddles' heights over their two ends within 0.008 eV of this program's on average (1.0% of their mean size), and 0.04 eV at worst."], "outcome": "The top is a saddle that was converged on DFT's forces, with a negative curvature along its mode. DFT relaxations from its two sides gave the structures before and after it. Those could stop at 0.05 eV/Å, so either may be a shelf and no true minimum.", "top_above_the_reactants_eV": {"covered": {"rev-vdW-DF2": 0.36, "r²SCAN+rVV10": 0.4, "optB88-vdW": 0.39, "RPBE": 0.37, "range": "0.04 eV, 11% of their mean size (0.04 eV without RPBE)"}, "clean": {"rev-vdW-DF2": 0.25, "r²SCAN+rVV10": 0.33, "optB88-vdW": 0.25, "RPBE": 0.36}}, "top_above_the_free_molecule_eV": {"covered": {"rev-vdW-DF2": -4.19, "r²SCAN+rVV10": -4.87, "optB88-vdW": -3.9, "RPBE": 1.64, "range": "6.51 eV, 178% of their mean size (0.97 eV without RPBE)", "signs": "differ, but only by RPBE's"}, "clean": {"rev-vdW-DF2": -4.47, "r²SCAN+rVV10": -5.19, "optB88-vdW": -4.36, "RPBE": -0.43}}, "rise_of_the_top_from_the_clean_face_eV": {"rev-vdW-DF2": 0.27, "r²SCAN+rVV10": 0.33, "optB88-vdW": 0.46, "RPBE": 2.07, "range": "1.80 eV, 230% of their mean size (0.19 eV without RPBE)", "signs": "agree"}, "entrance": "PET-MAD pressed the molecule through the layer onto the slab and lifted it off in several ways, and DFT relaxed only the highest point of the lowest one or two, with the height of its centre held and springs that keep its bonds from stretching far, which can raise it. A point whose layer then moved by over 0.8 Å is passed over, so the easiest way in may be lower. It lay 3.2 Å from the slab, and at -0.77 eV against the free molecule in rev-vdW-DF2. So no clear barrier over the gas was seen, but the potential may hide one further in. The layer moved by up to 0.7 Å in that relaxation, so a point further in may lie higher.", "rates": {"about": "By transition-state theory, at kT/h over the highest in free energy of the top and the two sides, with no tunnelling, diffusion or count of equivalent paths. Where two fragments meet, a constant is per site, and is to be multiplied by both coverages. The adsorbate's atoms vibrate harmonically on a rigid slab, with imaginary modes and those under 50 cm⁻¹ raised to that, which understates the entropy of what is loosely bound. They leave out the layer's own vibrations and the entropy of its arrangements. The products apart have no energy here, so no rise to them is counted.", "°C": [200, 300, 400], "forward": {"rev-vdW-DF2_zero_point_change_to_the_top_eV": -0.04, "rev-vdW-DF2_prefactor_over_the_top_at_300_°C_per_s": "2.6e+13", "log10_rate_constant_per_s": {"rev-vdW-DF2": [9.9, 10.6, 11.1], "r²SCAN+rVV10": [9.5, 10.2, 10.8], "optB88-vdW": [9.7, 10.4, 10.9], "RPBE": [9.8, 10.5, 11.0], "range": [0.4, 0.4, 0.3], "range_without_RPBE": [0.4, 0.4, 0.3]}}, "from_the_gas": {"about": "Of an ideal gas that is trapped at every collision, and then either leaves or takes this step, on 15 sites a nm². It assumes a free way to where the path begins, which may be a ready hole in the layer, so the real chance may be orders of magnitude lower.", "collisions_per_site_and_s_at_10_Pa": [4500.0, 4100.0, 3700.0], "log10_chance_per_collision_if_the_way_in_is_free": {"rev-vdW-DF2": [0.0, 0.0, 0.0], "r²SCAN+rVV10": [0.0, 0.0, 0.0], "optB88-vdW": [0.0, 0.0, 0.0], "RPBE": [-30.0, -26.9, -24.6], "range": [30.0, 26.9, 24.6], "range_without_RPBE": [0.0, 0.0, 0.0]}}}, "in_rev-vdW-DF2": {"apart": {"Ru(Me-amd)2(CO)2*": "Ru to 2 Ru; N to 1 Ru (×3); H to 1 Ru; N to 2 Ru; C to 1 Ru"}, "along_the_path": {"before": {"eV_against_the_top_on_the_structures_mesh": -0.35, "parting_Ru1–C34_Å": 2.0, "bonded": "Ru to 2 Ru; N to 1 Ru (×3); H to 1 Ru; N to 2 Ru; C to 1 Ru"}, "top": {"eV_against_the_top_on_the_structures_mesh": 0.0, "parting_Ru1–C34_Å": 2.78, "bonded": "Ru to 3 Ru; N to 1 Ru (×3); H to 1 Ru; N to 2 Ru; C to 2 Ru"}, "after": {"eV_against_the_top_on_the_structures_mesh": -0.01, "parting_Ru1–C34_Å": 3.09, "bonded": "Ru to 3 Ru; N to 1 Ru (×3); H to 1 Ru; N to 2 Ru; C to 2 Ru"}}, "at_the_top": {"bonds_to_the_slab_Å": {"Ru1–Ru(s)": [2.72, 2.75, 3.13], "N6–Ru(s)": [2.11], "N12–Ru(s)": [2.17], "H18–Ru(s)": [1.93], "N21–Ru(s)": [2.17, 2.21], "N27–Ru(s)": [2.13], "C34–Ru(s)": [1.93, 2.24]}, "own_bonds_Å": {"C2–N6": 1.47, "N6–C7": 1.32, "C7–C8": 1.51, "Ru1–N12": 2.15, "C7–N12": 1.4, "N12–C13": 1.48, "C17–N21": 1.47, "Ru1–C22": 2.11, "N21–C22": 1.43, "C22–C23": 1.51, "Ru1–N27": 2.18, "C22–N27": 1.39, "N27–C28": 1.47, "Ru1–C32": 1.85, "C32–O33": 1.17, "C34–O35": 1.18}, "bader_charge_e": -0.6, "bader_charges_e": {"Ru1": 0.66, "C2": 0.3, "N6": -1.09, "C7": 0.91, "C8": 0.02, "N12": -1.03, "C13": 0.3, "C17": 0.29, "N21": -0.98, "C22": 0.63, "C23": 0.03, "N27": -1.02, "C28": 0.31, "C32": 0.86, "O33": -1.11, "C34": 0.69, "O35": -1.06}, "work_function_eV": {"the_layer_alone": 6.2, "with_it": 5.29}, "wavenumbers_cm-1": "92i 52 64 70 75 92 107 113 121 145 150 159 169 178 182 189 195 216 233 234 246 258 266 274 289 319 328 331 374 379 392 401 407 426 451 469 469 500 505 520 530 548 558 596 601 760 782 920 938 990 1000 1001 1006 1033 1056 1064 1076 1076 1082 1087 1092 1106 1138 1216 1262 1309 1313 1349 1362 1365 1382 1387 1392 1408 1411 1413 1413 1419 1426 1433 1435 1451 1460 1484 1514 1778 1922 2618 2905 2916 2933 2948 2949 2973 2990 3008 3015 3034 3043 3044 3056 3060 3071 3075 3079", "to_the_nearest_spectators_Å": ["H20–O(l) 2.10", "H5–O(l) 2.25", "H14–O(l) 2.31"], "structure_Å": "Ru1 0.00 0.00 2.28; C2 -3.80 2.40 2.78; H3 -4.63 2.23 2.08; H4 -3.93 1.70 3.61; H5 -3.89 3.43 3.16; N6 -2.52 2.22 2.06; C7 -1.41 2.28 2.77; C8 -1.44 2.64 4.23; H9 -0.64 2.14 4.79; H10 -1.33 3.73 4.34; H11 -2.40 2.37 4.70; N12 -0.17 2.14 2.14; C13 0.94 2.87 2.80; H14 1.89 2.52 2.38; H15 0.99 2.69 3.88; H16 0.85 3.95 2.62; C17 -3.33 -0.70 2.38; H18 -3.98 -0.03 1.75; H19 -2.96 0.00 3.15; H20 -3.99 -1.44 2.84; N21 -2.19 -1.31 1.68; C22 -1.18 -1.71 2.62; C23 -1.61 -2.23 3.97; H24 -2.07 -3.23 3.84; H25 -0.76 -2.32 4.65; H26 -2.35 -1.58 4.45; N27 -0.01 -2.16 2.03; C28 0.88 -3.00 2.85; H29 1.05 -2.58 3.85; H30 1.85 -3.07 2.36; H31 0.45 -4.01 2.95; C32 0.84 0.00 3.92; O33 1.35 0.01 4.97; C34 2.67 -0.19 1.54; O35 3.35 -0.19 2.51; Ru(s) -1.36 -0.28 -0.09; Ru(s) 0.05 2.14 -0.01; Ru(s) 1.49 -0.22 0.02; Ru(s) -2.64 2.14 -0.05; Ru(s) -4.00 -0.19 -0.18; Ru(s) -2.63 -2.52 -0.06; Ru(s) 0.08 -2.56 -0.06; Ru(s) 4.16 -0.25 -0.13; O(l) -4.28 -3.52 2.69; O(l) -2.68 5.22 2.55; O(l) 4.15 2.91 2.60"}}, "notes": ["In RPBE the reactant lies above the free molecule at this structure, so barriers and rates from that state mean little there."], "run_times": ["a search for a fragment's layers with the learned potential PET-MAD (162 atoms): 6,387 s on 16 vCPUs (Intel Xeon).", "anneals by molecular dynamics, and relaxations with a learned potential, and not DFT (118 atoms): 121 s on one shared H100.", "relaxations with a learned potential, and not DFT (118 atoms): 3 s on one shared H100.", "rev-vdW-DF2 relaxation of a slab in our DFT code, 4 runs (118 atoms): 277 to 931 s each on 16 vCPUs (AMD EPYC, Intel Xeon).", "rev-vdW-DF2 single point on a slab in our DFT code, with a search for lower electronic states, 3 runs (118 to 153 atoms): 60 to 1,641 s each on 16 vCPUs (AMD EPYC, Intel Xeon).", "a search for a fragment's poses with the learned potential PET-MAD (135 atoms): 962 s on 16 vCPUs (AMD EPYC).", "a search for a step's saddles with the learned potential PET-MAD, 4 runs (135 to 153 atoms): 637 to 4,619 s each on 16 vCPUs (AMD EPYC, Intel Xeon).", "a search for a fragment's poses among spectators with the learned potential PET-MAD (153 atoms): 1,670 s on 16 vCPUs (AMD EPYC).", "rev-vdW-DF2 search for a saddle and its ends in our DFT code, with the learned potential PET-MAD choosing the steps, 2 runs (153 atoms): 3,679 to 4,814 s each on 16 vCPUs (AMD EPYC, Intel Xeon).", "r²SCAN+rVV10 single point on a slab in our DFT code, with a search for lower electronic states, 2 runs (118 to 153 atoms): 386 to 387 s each on 16 vCPUs (AMD EPYC).", "optB88-vdW single point on a slab in our DFT code, with a search for lower electronic states, 2 runs (118 to 153 atoms): 173 to 298 s each on 16 vCPUs (Intel Xeon).", "RPBE single point on a slab in our DFT code, with a search for lower electronic states, 2 runs (118 to 153 atoms): 132 to 254 s each on 16 vCPUs (AMD EPYC, Intel Xeon).", "rev-vdW-DF2 force constants of an adsorbate by finite differences in our DFT code, 6 runs (153 atoms): 1,406 to 3,695 s each on 16 vCPUs (AMD EPYC, Intel Xeon)."]}